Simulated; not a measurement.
{"formula": "MgIrP", "space_group": "Pnma", "property": "Mössbauer parameters", "of": {"nucleus": "193Ir"}, "method": {"name": "r²SCAN", "program": "dft", "known_error": "These runs use's own PAW data, which differ from the ground state's."}, "notes": ["Spin–orbit coupling is left out, which can move the gradients at and beside Ir. In our tests it moved some heavy elements' by next to nothing, and Bi's in Bi₂Se₃ by over half.", "Where the asymmetry is near 1, the signs and Vzz's axis say little."], "structure": {"cell": {"a": 6.392, "b": 3.882, "c": 7.158}, "sites": [["Mg", "4c", 0.0188, 0.25, 0.1712], ["Ir", "4c", 0.1593, 0.25, 0.5644], ["P", "4c", 0.2915, 0.25, 0.8703]], "relaxed_in": "r²SCAN", "starting_structure": "a calculated one from the Open Quantum Materials Database"}, "values": {"sites": {"Ir": {"isomer_shift_mm_per_s": -0.26, "quadrupole_splitting_mm_per_s": 2.53, "Vzz_1e21_V_per_m2": 14.3, "asymmetry": 0.98}}}, "ground_state": {"method": "r²SCAN", "program": "dft", "energy_above_hull_meV_per_atom": 22, "magnetic_order": "none"}, "notes_on_the_results": {"notes": ["The parameters are for atoms at rest. Velocities are for the γ ray of 73 keV. The splitting has the sign of eQVzz, for the ground level's tabulated quadrupole moment Q of +751 mb (Stone, IAEA, INDC(NDS)-0833, 2021).", "At Ir the asymmetry is so near 1 that the quadrupole splitting and Vzz have no sign.", "By Löwdin's projections in the DFT code, Ir's d orbitals hold 8.31 electrons, and dxy + dx²−y² − (dxz + dyz)/2 − dz² is +0.16, with z along the axis of Vzz. These counts move charge from anions to cations, so they compare only between sites with like neighbours, and to about 0.03 electron. A positive imbalance makes Vzz more positive, but uneven p orbitals, which aren't counted, often outweigh it.", "The isomer shift is against Ir metal, from the density at the nucleus by a straight line that is fitted to the measured shifts of 7 sites. So few sites make the known error itself unsure, and five of them are complex ions, which we calculated in salts of our own choice."]}, "run_times": {"this_property": ["r²SCAN single point with electric field gradients (12 atoms, 1,008 k-points): 81 s on 4 vCPUs (Intel Xeon).", "r²SCAN single point with electric field gradients on a coarser k-mesh as a check (12 atoms, 540 k-points): 21 s on 4 vCPUs (Intel Xeon).", "r²SCAN single point (12 atoms, 500 k-points): 34 s on 4 vCPUs (Intel Xeon).", "Together these used 9.1 vCPU-minutes."]}}